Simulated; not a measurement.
{"property": "adsorption energy", "adsorbate": "SiF4", "adsorbate_name": "silicon tetrafluoride", "adsorbate_formula": "F4Si", "surface": "bare Cu₂O(111)", "series": ["Adsorption of the compounds SiX4 on bare Cu₂O(111), changing the ligands", "Adsorption of the compounds MF4 on bare Cu₂O(111), changing the central atom M", "Adsorption of SiF4 on bare oxides, changing the oxide"], "definition": "The energy of the slab with one adsorbate, less those of the relaxed clean slab and the free adsorbate, so that a negative one means binding. It has no zero-point, thermal or spin–orbit term.", "method": "Plane-wave PAW DFT, with a dipole correction and Gaussian smearing of 0.01 eV, extrapolated to none. r²SCAN+rVV10 relaxed the slabs at a cutoff of 570 eV with the Γ point. rev-vdW-DF2, RPBE-D3, HSE06-D3 and ωB97M-V are self-consistent single points on those structures, at 510 eV (570 for ωB97M-V). D3 is the dftd3 library's, with zero damping for RPBE and Becke–Johnson damping for HSE06. The free adsorbate is in a box, at Γ. The DFT code's cutoffs are the middle of a smooth edge, and its single points have its search for lower electronic states. The slab's runs have no spin, and that with the adsorbate was tested for a magnetic state.", "slab": "The slab was cut from the bulk crystal, with 4 trilayers, of which the lowest 2 are held. Its back is bare and relaxed. Its cell has 32 O and 64 Cu, and one adsorbate on one side, which is 0.81 per nm².", "search": "The learned potential PET-MAD with D3 and another learned potential proposed poses from 208 starts and 48 further moves. DFT took a few steps in 10 trials, and went on to relax 4. The search was for the whole molecule, and didn't look for its reactions, whose products may lie much lower. Starts were put in contact, so a barrier may lie between the gas and a structure here.", "known_errors": "Against 25 measured energies of small molecules on bare MgO, TiO₂ and ZnO, r²SCAN+rVV10 passed our check. It missed them by 0.12 eV on average (20% of their mean), always binding too strongly, and changes between like cases by 0.08 eV (23%). The other methods' errors in the energies were 9% in rev-vdW-DF2, 17% in RPBE-D3, 24% in HSE06-D3 and 19% in ωB97M-V. None of those adsorbates had F or Si, so this case counts as unchecked. In 76 adsorptions of molecules on silicon and, less often, its oxide and nitride, mostly weak ones, the mean differences from our values corrected to CCSD(T) were 8% (0.05 eV) for r²SCAN+rVV10, 10% for rev-vdW-DF2, 12% for ωB97M-V, 15% for RPBE-D3 and 17% for HSE06-D3. In 70 random cases, two searches that were at least as thorough as this one differed by over 0.05 eV in five (by up to 1.2 eV, or about 50%), and in a sixth only one of them found a minimum with the molecule whole. So a lower structure is missed in a few per cent or more. In 25 cases, 1.3 to 2 times the area moved the energy by 0.02 eV on average (1%), and 0.19 at most. In 27 cases on nine crystalline faces, a slab half as thick again moved it by 0.01 eV on average (1%) and 0.08 at most, but on rutile TiO₂(110) the thickness moved it by up to 0.3 eV (12%).", "notes": ["This is the stoichiometric face, whose singly bonded Cu have sunk sideways, 1.6 Å from their sites, and move easily. A face without them may be more stable, and wasn't tried.", "The energies here count from a higher, metastable form."], "doubts": ["Some of these results are doubtful; see the notes after them."], "adsorption_energy_eV": {"r²SCAN+rVV10": -0.92, "rev-vdW-DF2": -0.61, "RPBE-D3": -0.53, "HSE06-D3": -1.08, "ωB97M-V": -1.33}, "agreement": "The 5 functionals agree on the sign. They span 0.80 eV, or 87% of r²SCAN+rVV10's value.", "log10_of_the_desorption_rate_per_s": {"about": "Only an estimate, which takes the binding energy for the barrier. Its prefactor of 1e16 per second is assumed, and could be off by two or three powers of ten. Each 0.1 eV of error in the energy is about another, and r²SCAN+rVV10 mostly binds too strongly, so the true rate is probably higher, and may lie outside the range. A reaction may come first.", "150 °C": {"r²SCAN+rVV10": 5, "range_over_the_functionals": [0, 10]}, "300 °C": {"r²SCAN+rVV10": 8, "range_over_the_functionals": [4, 11]}}, "in_r²SCAN+rVV10": {"geometry": {"about": "A bond here is a distance within 0.4 Å of the sum of two covalent radii, or 0.3 Å with H.", "binding": "Its Si is bonded to 1 O of the surface; 2 of its F are each bonded to 1 Cu of the surface.", "bonds_to_the_surface": {"adsorbate Si (which had bonds to 4 F) to surface O (which had bonds to 3 Cu)": {"ang": [1.69], "bond_index_ICOBI": [0.69]}, "adsorbate F (which had bonds to 1 Si) to surface Cu (which had bonds to 1 O)": {"ang": [1.94, 1.97], "bond_index_ICOBI": [0.19, 0.18]}}, "height_of_its_lowest_F_over_the_outermost_O_ang": 1.2, "its_most_changed_bonds_free_and_adsorbed_ang": {"Si–F": [[1.559, 1.759], [1.559, 1.755], [1.559, 1.593], [1.559, 1.569]]}, "largest_move_in_the_slab_but_for_H_ang": {"Cu": 1.8}, "shortest_distance_to_its_periodic_images_ang": 8.47}, "parts_of_the_energy_eV": {"straining_the_slab": 1.16, "straining_the_adsorbate": 3.42, "joining_the_two_in_those_shapes": -5.5}, "rVV10's_term_within_the_whole_eV": -0.29, "bader_charges_e": {"net_on_the_adsorbate's_atoms": 0.02, "at_its_closest_bonds_before_and_after": {"adsorbate Si (which had bonds to 4 F)": [3.4, 3.38], "surface O (which had bonds to 3 Cu)": [-1.08, -1.41], "adsorbate F (which had bonds to 1 Si)": [-0.85, -0.82], "surface Cu (which had bonds to 1 O)": [0.32, 0.61]}}, "dipole_of_the_free_adsorbate_debye": 0.0, "shift_of_the_vacuum_level_on_adsorption_eV": 0.4, "vibrations": {"about": "Harmonic and unscaled. The slab is fixed but for atoms bonded to the adsorbate (unless 6.5 or more times as heavy as their partner), so some modes are partly the slab's. The zero-point change is with all of it fixed. The adsorbed list has only modes with over 12% of their kinetic energy on the adsorbate, so it may lack the Si–O stretching against the surface, in which mostly the slab's lighter atom moves. Modes against the surface are rough, and those under 100 cm⁻¹ aren't listed.", "free_per_cm": [1028, 1026, 1025, 790, 381, 380, 380, 260, 259], "adsorbed_per_cm": [984, 900, 746, 603, 553, 494, 478, 425, 420, 372, 345, 304, 275, 227, 224, 164, 132, 128, 111, 104], "change_of_zero_point_energy_on_adsorption_eV": 0.02}, "other_relaxed_structures": [{"binding": "Its Si is bonded to 1 O of the surface; 1 of its F is bonded to 1 Cu of the surface.", "closest_bonds": ["adsorbate Si (which had bonds to 4 F) to surface O (which had bonds to 3 Cu), 1.71 Å", "adsorbate F (which had bonds to 1 Si) to surface Cu (which had bonds to 1 O), 1.89 Å"], "energy_from_the_same_zero_eV": -0.89}, {"binding": "No atom of it is within bonding distance of the surface, and it has no ordinary hydrogen bond.", "energy_from_the_same_zero_eV": -0.4}], "structure": {"about": "In Å, from the slab's nearest atom, with z along the outward normal.", "cell_ang": [[11.965, 0.0, 0.0], [-5.982, 10.362, 0.0], [0.0, 0.0, 26.0]], "adsorbate": ["Si 0.00 0.92 1.41", "F -0.02 2.49 1.69", "F 1.74 1.02 1.27", "F 0.00 0.04 2.71", "F -1.76 1.00 1.26"], "nearest_atoms_of_the_slab": ["O 0.00 0.00 0.00", "Cu -2.48 1.29 -0.52", "Cu 2.57 1.35 -0.48", "Cu 0.08 1.56 -1.24", "Cu 1.41 -1.02 -0.72", "O 0.08 3.47 -1.02", "Cu -1.34 -1.13 -0.69", "Cu -1.53 4.19 -0.51", "Cu 1.81 4.00 -0.64", "O -2.89 1.41 -2.32", "O 3.20 1.36 -2.24"]}}, "orbital_levels_from_the_vacuum_eV": {"about": "A thin slab's edges differ from a thick crystal's, and may be those of either face. An empty level within 1.2 eV of the vacuum is left out.", "r²SCAN+rVV10": {"clean_slab_over_the_whole_zone": {"highest_filled": -5.16, "lowest_empty": -4.29}, "free_adsorbate": {"highest_filled": -11.15}, "with_the_adsorbate_on_the_mesh": {"highest_filled": -5.55, "lowest_empty": -4.67, "shares_of_those_on_the_adsorbate": [0.0, 0.01]}}, "HSE06": {"clean_slab_over_the_whole_zone": {"highest_filled": -5.8, "lowest_empty": -3.76}, "free_adsorbate": {"highest_filled": -12.4}, "with_the_adsorbate_on_the_mesh": {"highest_filled": -6.22, "lowest_empty": -4.2, "shares_of_those_on_the_adsorbate": [0.0, 0.01]}}}, "notes_on_the_results": {"doubts": ["An atom of the slab more than 5 Å from the adsorbate moved by 0.9 Å, so the value may depend on the size of the cell."]}, "runs_below": "They are those on the slab with its adsorbate, and any that ran out of memory. The references' had like inputs, and are left out with their warnings. The first steps were stopped after six on purpose, which the DFT code can call a failure.", "run_times": ["relaxations with a learned potential, and not DFT (101 atoms): 26 s on one shared H100.", "search for poses with the learned potential PET-MAD-S 1.6.0 and D3 (101 atoms): 1,274 s on 16 vCPUs (AMD EPYC).", "r²SCAN+rVV10 first steps from several poses in the DFT code, 3 runs (101 atoms): 223 to 993 s each on 8 vCPUs (AMD EPYC, Intel Xeon).", "r²SCAN+rVV10 relaxation, 3 runs (101 atoms): 57 to 176 s each on 8 vCPUs (AMD EPYC, Intel Xeon).", "r²SCAN+rVV10 forces at displaced structures, for vibrations, in the DFT code (101 atoms): 2,210 s on 8 vCPUs (Intel Xeon).", "r²SCAN+rVV10 single point, 3 runs (101 atoms): 443 to 517 s each on 8 vCPUs (AMD EPYC, Intel Xeon).", "rev-vdW-DF2 and RPBE single points (101 atoms): 53 s on 8 vCPUs (AMD EPYC).", "HSE06 single point (101 atoms): 843 s on 8 vCPUs (Intel Xeon).", "ωB97M-V single point (101 atoms): 1,868 s on 8 vCPUs (AMD EPYC)."]}